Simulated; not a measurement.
{"formula": "TlAg2SrCl8", "space_group": "P2/m", "property": "effective masses", "method": {"name": "r²SCAN+rVV10 without spin–orbit coupling or phonons, as the bare bands' conductivity masses, averaged over each edge's carriers at 300 K", "program": "The DFT code and BoltzTraP2 26.3.1"}, "notes": ["A carrier's mass is the harmonic mean over directions.", "The distance to the next band is the least at one k-point, among the states within 0.1 eV of the edge.", "The moments are held in their order, which a real crystal may have lost at 300 K. Another order, even of nearly the same energy, can halve or double a heavy mass.", "Values are capped at 50 mₑ. A heavier mass is only rough, and the interpolation's noise can make it far too light.", "The remaining notes are on the crystal's structure and ground state.", "r²SCAN+rVV10 can choose the wrong magnetic order, or give one to a crystal that really has none."], "caution": "Some of these results are doubtful; see the notes after them.", "values": {"electron_mass_mₑ": 3.9, "electron_masses_by_direction_mₑ": {"along b": 1.3, "along a": 45, "normal to the ab plane": "over 50"}, "electron_density_of_states_mass_mₑ": 7.9, "effective_density_of_conduction_states_at_300_K_per_cm3": 5.5e+20, "distance_to_the_next_conduction_band_of_its_spin_eV": 1.05, "hole_mass_mₑ": 3.7, "hole_masses_by_direction_mₑ": {"along b": 1.6, "at 10° from [101]": 7.2, "at 7° from [10−1]": 39}, "hole_density_of_states_mass_mₑ": 8.2, "effective_density_of_valence_states_at_300_K_per_cm3": 5.9e+20, "distance_to_the_next_valence_band_of_its_spin_eV": 0.07}, "structure": {"cell": {"a": 6.165, "b": 7.96, "c": 6.512, "beta": 93.58}, "sites": [["Tl", "1a", 0, 0, 0], ["Ag", "2l", 0.5, 0.2455, 0.5], ["Sr", "1b", 0, 0.5, 0], ["Cl", "2m", 0.2638, 0, 0.3498], ["Cl", "2n", 0.2714, 0.5, 0.3718], ["Cl", "4o", 0.2421, 0.226, 0.8466]], "relaxed_in": "r²SCAN+rVV10", "starting_structure": "a calculated one from the Alexandria database"}, "ground_state": {"method": "r²SCAN+rVV10", "program": "dft", "energy_above_hull_meV_per_atom": 58, "magnetic_order": "antiferromagnetic"}, "notes_on_the_results": {"notes": ["Electrons: 1.34 mₑ along b, 45.3 along a and 77 normal to the ab plane, with a harmonic mean of 3.85. Their density-of-states mass, with all bands and valleys, is 7.86 mₑ. At the edge's own wavevector, the next band of its spin lies 1.75 eV higher. Among the states within 0.1 eV of the edge, that vertical distance falls to about 1.05 eV.", "The gap of these bands, 0.22 eV, is well under HSE06's, 0.66, so their edges may be other states than the real ones, or have other shapes.", "The magnetic cell is twice as large as the crystal's primitive cell. That folds the bands, so the next band can be the same one, brought from another wavevector.", "The remaining notes are on the crystal's structure and ground state.", "In r²SCAN+rVV10, a gap as narrow as this crystal's is often half the real one, or less."], "on_the_method": {"known_error": "We have no test on magnets or on bands as narrow as its electrons' and holes', whose masses depend strongly on the functional, and whose real carriers often hop as small polarons."}}, "run_times": {"this_property": ["r²SCAN+rVV10 single point with band energies, 6 runs (24 atoms, 144 k-points, spin-polarised): from 52 s (bands at 2 k-points) to 4.8 min (bands at 320 k-points) on 16 vCPUs (Intel Xeon), summing to 15 min.", "BoltzTraP2, band interpolation and Boltzmann transport (24 atoms, 10 bands, 477 irreducible k-points): 4 s on 4 vCPUs (AMD EPYC).", "Together these used 4.0 vCPU-hours."]}}